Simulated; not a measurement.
{"formula": "KEuSiS4", "space_group": "P2_1", "property": "an insulator's band gap by Slater's half-occupation idea, a semilocal stand-in for GW", "method": {"name": "the DFT-1/2 method, starting from the crystal as relaxed in r²SCAN", "program": "VASP 6.6.1; Quantum ESPRESSO 7.5 for the free atoms' tabulated potentials", "in_general": "Ferreira, Marques and Teles's method (2008) adds to PBEsol the change in an atom's potential on losing half an electron, cut off to give the widest gap. It is self-consistent, without spin–orbit coupling. Against Tran and Blaha's measured gaps (2017), ours average 0.3 eV too wide for 32 semiconductors (at worst 1.0), and too narrow for five wide-gap oxides (0.5), seven wide-gap halides (1.0), and copper(I) oxide and halides (0.9). Quantum ESPRESSO's atomic code gives that change in the potential, and VASP the levels. Our own scripts trim the change, add it to the PAW data, choose the shells and radii, and find the band edges.", "caveats": ["The method is poor for magnets. In our tests the gaps of Fe₂O₃, MnO and NiO lay 0.6, 1.6 and 3.3 eV under the measured ones, Cr₂O₃'s wasn't widened, and CoO's and EuO's stayed closed. Both spins have the same correction here, but Doumont, Tran and Blaha (2019) did little better on the first five with one that depends on the spin. It can also err the other way: ferromagnetic GdN got a least direct gap of 1.9 eV, for a measured optical gap of 0.9 (Trodahl et al., 2007).", "The ground state's runs didn't search the filling of the open d or f shell, so a state of lower energy, perhaps with a gap, may have been missed."]}, "notes": ["The method is poor for magnets. In our tests the gaps of Fe₂O₃, MnO and NiO lay 0.6, 1.6 and 3.3 eV under the measured ones, Cr₂O₃'s wasn't widened, and CoO's and EuO's stayed closed. Both spins have the same correction here, but Doumont, Tran and Blaha (2019) did little better on the first five with one that depends on the spin. It can also err the other way: ferromagnetic GdN got a least direct gap of 1.9 eV, for a measured optical gap of 0.9 (Trodahl et al., 2007)."], "values": {"band_gap_in_PBEsol-1/2_in_eV": null, "excess_of_the_least_direct_gap_over_the_band_gap_in_PBEsol-1/2_in_eV": null}, "structure": {"cell": {"a": 6.569, "b": 6.721, "c": 8.583, "beta": 107.27}, "sites": [["K", "2a", 0.2308, 0, 0.4341], ["Eu", "2a", 0.2665, 0.0304, 0.9449], ["Si", "2a", 0.2822, 0.482, 0.1807], ["S", "2a", 0.0856, 0.4328, 0.9378], ["S", "2a", 0.0894, 0.4787, 0.3373], ["S", "2a", 0.4833, 0.7539, 0.772], ["S", "2a", 0.4654, 0.7469, 0.2064]], "relaxed_in": "r²SCAN", "starting_structure": "a measured one from the Crystallography Open Database"}, "notes_on_the_results": {"notes": ["Band gap in PBEsol-1/2, by VASP, on the structure and in the magnetic order that r²SCAN gave: not settled, since it ended without a gap, and its open shell may be in other orbitals than the ground state's: it began from free atoms.", "Moments within atomic spheres in PBEsol-1/2: Eu 6.21 μB (r²SCAN has 6.35)."]}, "run_times": {"this_calculation": ["VASP, PBEsol-1/2 ground state and band-edge search, with the coarser runs that choose the correction (14 atoms, 72 k-points, spin-polarised): 99 min on 16 vCPUs (AMD EPYC)."]}}